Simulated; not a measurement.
{"formula": "K2NaCu2Br6", "space_group": "C2/m", "property": "band gap", "method": {"name": "HSE06, without phonons or spin–orbit coupling", "program": "dft", "known_error": "In our tests HSE06 and r²SCAN disagreed on which magnets are half-metals, as on Co₂MnSi and Co₂FeSi, and we have no test of one spin's gap against measurement."}, "notes": ["HSE06 exaggerates a metal's splitting of the spins, and can make a half-metal of one that really has no such gap, or no moments.", "The calculation keeps the crystal's symmetry, so it could miss a gap that needs orbitals or charges to order, or atoms to pair.", "The remaining notes are on the crystal's structure and ground state.", "r²SCAN binds monovalent Cu in halides too weakly against divalent Cu and the metal, by 0.3 to 0.5 eV for each Cu atom in our tests against measurement. So it makes the real CuCl, CuBr and CuI unstable, and halides with less Cu too stable.", "Without a U, r²SCAN+rVV10 can turn an insulating oxide or halide with moments into a metal.", "r²SCAN+rVV10 can give a metal moments that are too large, or that the real one lacks, and can choose the wrong order."], "caution": "The crystal's structure or ground state is in some doubt; see the notes after the results.", "structure": {"cell": {"a": 13.227, "b": 7.322, "c": 7.87, "beta": 119.4}, "sites": [["K", "4i", 0.2286, 0, 0.7111], ["Na", "2a", 0, 0, 0], ["Cu", "4i", 0.4505, 0, 0.296], ["Br", "4i", 0.2499, 0, 0.1403], ["Br", "8j", 0.0649, 0.2486, 0.3219]], "relaxed_in": "r²SCAN+rVV10", "starting_structure": "a calculated one from the Alexandria database"}, "values": {"band_gap_eV": 0.0, "gap_of_one_spin_eV": 4.3, "sizes_of_the_largest_moments_within_atomic_spheres_μB": {"Cu": 0.29}}, "ground_state": {"method": "r²SCAN+rVV10", "program": "dft", "energy_above_hull_meV_per_atom": 64, "band_gap_eV": 0.0, "magnetic_order": "ferromagnetic", "kind_of_order_is_decided_in_this_method": false}, "notes_on_the_results": {"notes": ["It is a half-metal in HSE06: the majority spin has a gap of 4.30 eV, with the Fermi level about 1.0 eV above the gap's lower edge.", "In r²SCAN+rVV10 it is a half-metal too.", "The remaining notes are on the crystal's structure and ground state.", "The magnetic order is undecided, since the lowest states are too close to rank with confidence.", "The ground state's Fermi level lies about 0.3 eV below a gap of about 2.7 eV, with 1 hole between them for every 11 atoms."]}, "run_times": {"this_property": ["HSE06 single point with band energies (11 atoms, 48 k-points, bands at 7 k-points, spin-polarised): 67 s on 16 vCPUs (Intel Xeon).", "PBEsol+U single point (11 atoms, 2×2×2 k-mesh, spin-polarised): 8 s on 4 vCPUs (Intel Xeon).", "HSE06 single point (11 atoms, 48 k-points, spin-polarised): 38 s on 16 vCPUs (Intel Xeon).", "Together these used 29 vCPU-minutes."]}}